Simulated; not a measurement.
{"formula": "MnP4O12", "space_group": "P2_1", "property": "orbital make-up of the electronic states", "method": {"name": "r²SCAN+U (U = 1.7 eV on Mn), with Löwdin's projections of the states", "program": "our DFT code", "known_error": "In our tests on eleven compounds of Cr to Ni, VASP's U, which acts on other orbitals than our DFT code's, gave the d states 1 to 9 points more of the valence edge, in one made the lowest empty state another band's, and moved the d states' centre up by up to 0.4 eV and the anion's p down by up to 0.6 in the five where those were compared, while another choice of orbitals often changes a share by 10 to 60% of itself."}, "notes": ["Our DFT code projects the states on free atoms' orbitals, made orthogonal by Löwdin's method, and our own script averages over energy, so counts and shares are approximate.", "A shell's centre is the mean energy of the middle 80% of its filled states, over all its element's atoms, and its marks are the means around their 10% and 90% points. Its count includes its share of the bonds, so a formally empty shell has one too.", "Energies are from the valence-band top, and states are counted down to −12 eV. A shell may have gaps between its marks, so its centre is a mean and needn't be a level. Weight in a distant band can pull a mark far out, and the centre too.", "The U lowers the filled states of the shell that it acts on and raises the empty ones, so these figures depend on its size.", "The shares of the highest filled and the lowest empty state are means over any states that are degenerate with them. Those within 0.3 eV can differ, since a flatter band nearby can outweigh that state.", "The rest of the states lies in shells that aren't named, such as most elements' outer s, or in no orbital, as between the atoms. Most metals' empty p shells aren't projected on, so their neighbours' counts and shares take in part of that weight.", "The remaining notes are on the crystal's structure and ground state.", "In our tests on oxides, the gap in r²SCAN with a U missed measured ones by 0.5 eV on average, and was about as often too wide as too narrow.", "r²SCAN+U can choose the wrong magnetic order, or give one to a crystal that really has none."], "caution": "Some of these results are doubtful; see the notes after them.", "structure": {"cell": {"a": 5.018, "b": 13.242, "c": 7.259, "beta": 101.63}, "sites": [["Mn", "2a", 0.009, -0.0001, 0.0139], ["P", "2a", 0.2758, 0.5943, 0.3624], ["P", "2a", 0.3854, 0.9449, 0.4103], ["P", "2a", 0.4686, 0.3633, 0.9303], ["P", "2a", 0.4816, 0.136, 0.949], ["O", "2a", 0.1228, 0.5086, 0.2431], ["O", "2a", 0.1336, 0.9829, 0.273], ["O", "2a", 0.1365, 0.688, 0.3862], ["O", "2a", 0.1968, 0.3781, 0.9835], ["O", "2a", 0.2139, 0.1212, 1.0091], ["O", "2a", 0.2827, 0.5785, 0.9344], ["O", "2a", 0.3037, 0.9272, 0.9624], ["O", "2a", 0.3531, 0.8945, 0.5813], ["O", "2a", 0.4192, 0.5429, 0.5536], ["O", "2a", 0.4423, 0.7511, 0.0211], ["O", "2a", 0.4464, 0.3756, 0.7135], ["O", "2a", 0.4586, 0.1149, 0.7354]], "relaxed_in": "r²SCAN+U (U = 1.7 eV on Mn)", "starting_structure": "a calculated one from the Alexandria database"}, "values": {"filled_shells": {"Mn 3d": {"electrons_per_atom": 4.7, "centre_eV": -4.77, "lower_mark_eV": -7.2, "upper_mark_eV": -1.8}, "P 3p": {"electrons_per_atom": 1.1, "centre_eV": -6.13, "lower_mark_eV": -10.2, "upper_mark_eV": -1.7}, "O 2p": {"electrons_per_atom": 4.9, "centre_eV": -3.52, "lower_mark_eV": -7.9, "upper_mark_eV": -0.7}}, "shares_within_0.3_eV_of_the_valence_band_top_percent": {"O 2p": 93, "P 3p": 3, "Mn 3d": 1, "the rest": 3}, "shares_within_0.3_eV_of_the_conduction_band_bottom_percent": {"Mn 3d": 55, "O 2p": 34, "P 3p": 2, "the rest": 9}, "shares_of_the_highest_filled_state_percent": {"O 2p": 93, "P 3p": 3, "Mn 3d": 2, "the rest": 2}, "shares_of_the_lowest_empty_state_percent": {"Mn 3d": 54, "O 2p": 33, "P 3p": 2, "the rest": 11}, "other_spins_edge_below_the_valence_band_top_eV": 0.07, "other_spins_edge_above_the_conduction_band_bottom_eV": 0.94, "top_and_bottom_have_opposite_spins": false}, "ground_state": {"method": "r²SCAN+U", "program": "our DFT code", "energy_above_hull_meV_per_atom": 41, "magnetic_order": "ferromagnetic", "kind_of_order_is_decided_in_this_method": false}, "notes_on_the_results": {"notes": ["What a shell has below the lowest energy that is counted, as in the 2s bands of N, O and F, is left out, so its count can be short. That limit may run through a band here, so the marks and centres of P 3p may depend on it.", "The remaining notes are on the crystal's structure and ground state.", "Another structure of this formula, one from the Materials Project in space group Pbcn, lies 9 meV per atom below the crystal.", "The magnetic order is undecided, since the lowest states are too close to rank with confidence."]}, "run_times": {"this_property": ["Our DFT code, r²SCAN+U single point with density of states (34 atoms, 60 k-points, 440-point k-mesh for the density of states, spin-polarised): 5.0 min on 16 vCPUs (AMD EPYC)."]}}